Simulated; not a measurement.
{"formula": "Hf2VFe3", "space_group": "R-3m", "property": "magnetic ground state among collinear orders", "method": {"name": "r²SCAN", "program": "dft", "known_error": "On metals of V to Ni other than oxides and halides in our tests, it told rightly whether a magnet has a net moment or is an antiferromagnet in 82 of 96, made strong magnets' net moments 14% too large on average, and gave moments to 13 of 22 that have no magnetic order. Its competing phases and elements may have used one too. Put on one zero, their energies agreed within 0.13 meV per atom in nine of ten, but about one magnetic run in fifty ended in another state."}, "notes": ["The moments are spins alone, and a site's is that within a sphere whose radius is about 0.4 of its atom's shortest bond.", "The values with spin–orbit coupling rest on a further run, with no atom moved and the spins started along c. All the others leave it out.", "The polarisation is averaged over about 0.1 eV.", "Moments that are too large can reverse the polarisation's sign, as they do in iron.", "r²SCAN puts the magnetic metals Cr, Fe and Co too low in energy beside many of their compounds, so one that has been made can seem unstable, most of all where that element is among its competing phases.", "In our tests r²SCAN made most magnetic metals' net moments too large, a few by over half. A weak moment can be several times too large, and even a large one may not be real."], "caution": "Some of these results are doubtful; see the notes after them.", "structure": {"cell": {"a": 5.034, "c": 12.189}, "sites": [["Hf", "6c", 0, 0, 0.375], ["V", "3a", 0, 0, 0], ["Fe", "9d", 0.5, 0, 0.5]], "relaxed_in": "r²SCAN", "starting_structure": "a calculated one from the Alexandria database"}, "values": {"magnetic_order": "ferrimagnetic", "kind_of_order_is_decided_in_this_method": true, "net_moment_μB_per_formula_unit": 3.92, "magnetisation_T": 0.51, "site_moments_μB": {"Hf": -0.34, "V": -1.18, "Fe": 2.3}, "spin_polarisation_at_fermi_level_percent": 24, "with_spin_orbit": {"sizes_of_spin_moments_μB": {"Hf": 0.33, "V": 1.16, "Fe": 2.28}, "net_spin_moment_μB_per_formula_unit": 3.9}, "without_it_on_the_same_k_points": {"sizes_of_spin_moments_μB": {"Hf": 0.34, "V": 1.16, "Fe": 2.28}, "net_spin_moment_μB_per_formula_unit": 3.9}, "list_of_orders": [{"order": "the ground state's order (spins opposed in all of the Fe–V pairs at 2.50 Å, none of the Fe–Fe pairs at 2.52 Å, none at 4.32 Å and none at 4.36 Å)", "energy_meV_per_magnetic_atom": 0}, {"order": "spins opposed in none of the Fe–Fe pairs at 2.52 Å, all at 4.32 Å and none at 4.36 Å (no moment on V)", "energy_meV_per_magnetic_atom": 19.0}, {"order": "spins opposed in 5/6 of the Fe–V pairs at 2.50 Å, 1/3 of the Fe–Fe pairs at 2.52 Å, 1/3 at 4.32 Å and 2/3 at 4.36 Å", "energy_meV_per_magnetic_atom": 131}]}, "ground_state": {"method": "r²SCAN", "program": "dft", "energy_above_hull_meV_per_atom": 10}, "notes_on_the_results": {"notes": ["By their coarse meshes of k-points, the list's energies can be several meV off.", "Spins are opposed in all of the Fe–V pairs at 2.50 Å and in none of the Fe–Fe pairs at 2.52 Å.", "This is the lowest state found from 16 collinear starts. The list's distances and energies, per V or Fe atom, are from rougher runs with fewer k-points, on the structure relaxed from parallel spins. Some spins of a parallel start turned over by themselves, so there is no relaxed parallel state to compare with. One of the rougher runs did end with its spins parallel on Fe with the smaller Fe opposed (no moment on V and 0.7 to 2.5 μB on Fe), at +219 on the list's scale. The list leaves out further states, from +210 up."]}}